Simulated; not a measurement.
{"formula": "Sr2FeIrO6", "space_group": "P2_1/c", "property": "band gap", "method": {"name": "HSE06, without phonons or spin–orbit coupling", "program": "dft", "known_error": "In our tests HSE06 and r²SCAN disagreed on which magnets are half-metals, as on Co₂MnSi and Co₂FeSi, and we have no test of one spin's gap against measurement."}, "notes": ["HSE06 exaggerates a metal's splitting of the spins, and can make a half-metal of one that really has no such gap, or no moments.", "The calculation keeps the crystal's symmetry, so it could miss a gap that needs orbitals or charges to order, or atoms to pair.", "Spin–orbit coupling, which is left out, can open a gap in a partly filled 4d or 5d shell.", "An atomic sphere holds only a third to three quarters of a 4d or 5d ion's spin.", "The remaining notes are on the crystal's structure and ground state.", "The magnetic orders were compared without spin–orbit coupling, which is strong on Ir, and can change which is lowest.", "r²SCAN+U can choose the wrong magnetic order, or give one to a crystal that really has none."], "caution": "The crystal's structure or ground state is in some doubt; see the notes after the results.", "values": {"band_gap_eV": 0.0, "gap_of_one_spin_eV": 4.0, "sizes_of_the_largest_moments_within_atomic_spheres_μB": {"Fe": 4.0, "Ir": 0.98, "O": 0.23}}, "structure": {"cell": {"a": 5.588, "b": 5.552, "c": 9.636, "beta": 125.41}, "sites": [["Sr", "4e", 0.2515, 0.0084, 0.75], ["Fe", "2a", 0, 0, 0], ["Ir", "2d", 0.5, 0, 0.5], ["O", "4e", 0.2094, 0.0017, 0.2527], ["O", "4e", 0.2621, 0.7341, 0.0223], ["O", "4e", 0.2886, 0.2392, 0.0223]], "relaxed_in": "r²SCAN+U (U = 2.5 eV on Fe)", "starting_structure": "a calculated one from the Alexandria database"}, "ground_state": {"method": "r²SCAN+U", "program": "dft", "energy_above_hull_meV_per_atom": 0, "band_gap_eV": 0.0, "band_gap_with_spin_orbit_eV": 0.0, "magnetic_order": "ferromagnetic"}, "notes_on_the_results": {"notes": ["It is a half-metal in HSE06: the majority spin has a gap of 4.00 eV, with the Fermi level about 0.6 eV above the gap's lower edge.", "In r²SCAN+U it is a half-metal too.", "The remaining notes are on the crystal's structure and ground state.", "The crystal comes out as a metal with its U, which suits insulators: a U favours moments, and an order of charges or orbitals that would open a gap can be missed."]}, "run_times": {"this_property": ["HSE06 single point with band energies, 2 runs (20 atoms, 75 k-points, bands at 14 k-points, spin-polarised): 49 to 88 min each on 16 vCPUs (AMD EPYC).", "PBEsol+U single point, 4 runs (20 atoms, 12 k-points, spin-polarised): 11 to 51 s each on 4 vCPUs (AMD EPYC), summing to 89 s.", "PBEsol+U search for the lowest filling of the orbitals (20 atoms, 12 k-points, spin-polarised, light settings): 5.0 min on 4 vCPUs (AMD EPYC).", "HSE06 single point with band energies, with its SCF unconverged (20 atoms, 75 k-points, bands at 14 k-points, spin-polarised): 3.7 min on 16 vCPUs (AMD EPYC).", "Together these used 38 vCPU-hours."]}}